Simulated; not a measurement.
{"series": "Te on Se in 2H-MoSe₂", "what_changes": "the dopant's concentration, and with it the shape of its ordered array", "about": "These values are gathered from the members' own records, and the series may have further members that aren't given here. A pair of members is compared in the methods that have both. The methods disagree on it if two put it in opposite orders, each by more than any stated margin, and it's otherwise too close to tell if one is within that margin. Signs are counted likewise. A percentage is null where the mean size is within the margin. Agreement between methods doesn't show that they're right.", "quantities": [{"quantity": "free electrons for each dopant, with holes negative", "methods_and_checks": ["Plane-wave PAW calculations in VASP 6.6.1 (our patched build) of ordered supercells with the undoped lattice, on r²SCAN's structures (with rVV10 in a layered host), with no spin–orbit coupling. Our own script unfolds their bands onto the host's."], "members": [{"member": "1% of the Se sites (3.2×10²⁰ cm⁻³)", "r²SCAN": 0.0, "TASK": 0.0, "LAK": 0.0}, {"member": "2.08% of the Se sites (6.7×10²⁰ cm⁻³)", "HSE06": 0.0, "r²SCAN": 0.0, "TASK": 0.0, "LAK": 0.0}, {"member": "6.25% of the Se sites (2.0×10²¹ cm⁻³)", "HSE06": 0.0, "r²SCAN": 0.0, "TASK": 0.0, "LAK": 0.0}], "agreement": {"margin": 0.15, "all methods": {"on_each_member's_sign": {"agree": 0, "disagree": 0, "too_close_to_tell": 3}, "on_each_pair's_order": {"agree": 0, "disagree": 0, "too_close_to_tell": 3}}, "TASK against r²SCAN": {"on_each_member's_sign": {"agree": 0, "disagree": 0, "too_close_to_tell": 3}, "on_each_pair's_order": {"agree": 0, "disagree": 0, "too_close_to_tell": 3}, "mean_difference": 0.0, "mean_absolute_difference_as_percent_of_the_mean_size": null, "mean_absolute_difference_in_changes_between_members_as_percent_of_their_mean_size": null}, "LAK against r²SCAN": {"on_each_member's_sign": {"agree": 0, "disagree": 0, "too_close_to_tell": 3}, "on_each_pair's_order": {"agree": 0, "disagree": 0, "too_close_to_tell": 3}, "mean_difference": 0.0, "mean_absolute_difference_as_percent_of_the_mean_size": null, "mean_absolute_difference_in_changes_between_members_as_percent_of_their_mean_size": null}, "HSE06 against r²SCAN": {"on_each_member's_sign": {"agree": 0, "disagree": 0, "too_close_to_tell": 2}, "on_each_pair's_order": {"agree": 0, "disagree": 0, "too_close_to_tell": 1}, "mean_difference": 0.0, "mean_absolute_difference_as_percent_of_the_mean_size": null, "mean_absolute_difference_in_changes_between_members_as_percent_of_their_mean_size": null}}}, {"quantity": "the gap between the cell's own filled and empty bands, at the undoped lattice, in eV", "methods_and_checks": ["Plane-wave PAW calculations in VASP 6.6.1 (our patched build) of ordered supercells with the undoped lattice, on r²SCAN's structures (with rVV10 in a layered host), with no spin–orbit coupling. Our own script unfolds their bands onto the host's. It's over the k-points that were run, and counts the dopant's own bands. It's negative where they overlap, and isn't given where the carriers are clearly free or a band is partly filled."], "members": [{"member": "1% of the Se sites (3.2×10²⁰ cm⁻³)", "r²SCAN": 0.99, "TASK": 1.213, "LAK": 1.056}, {"member": "2.08% of the Se sites (6.7×10²⁰ cm⁻³)", "HSE06": 1.365, "r²SCAN": 0.98, "TASK": 1.202, "LAK": 1.046}, {"member": "6.25% of the Se sites (2.0×10²¹ cm⁻³)", "HSE06": 1.31, "r²SCAN": 0.934, "TASK": 1.153, "LAK": 1.005}], "agreement": {"margin": 0.01, "all methods": {"on_each_member's_sign": {"agree": 3, "disagree": 0}, "on_each_pair's_order": {"agree": 2, "disagree": 0, "too_close_to_tell": 1}}, "TASK against r²SCAN": {"on_each_member's_sign": {"agree": 3, "disagree": 0}, "on_each_pair's_order": {"agree": 2, "disagree": 0, "too_close_to_tell": 1}, "mean_difference": 0.221, "mean_absolute_difference_as_percent_of_the_mean_size": 22.9, "mean_absolute_difference_in_changes_between_members_as_percent_of_their_mean_size": 7.1}, "LAK against r²SCAN": {"on_each_member's_sign": {"agree": 3, "disagree": 0}, "on_each_pair's_order": {"agree": 2, "disagree": 0, "too_close_to_tell": 1}, "mean_difference": 0.0677, "mean_absolute_difference_as_percent_of_the_mean_size": 7.0, "mean_absolute_difference_in_changes_between_members_as_percent_of_their_mean_size": 8.9}, "HSE06 against r²SCAN": {"on_each_member's_sign": {"agree": 2, "disagree": 0}, "on_each_pair's_order": {"agree": 1, "disagree": 0}, "mean_difference": 0.381, "mean_absolute_difference_as_percent_of_the_mean_size": 39.8, "mean_absolute_difference_in_changes_between_members_as_percent_of_their_mean_size": 19.6}}}, {"quantity": "the change in the gap between the host's band edges, at the undoped lattice, in eV", "methods_and_checks": ["Plane-wave PAW calculations in VASP 6.6.1 (our patched build) of ordered supercells with the undoped lattice, on r²SCAN's structures (with rVV10 in a layered host), with no spin–orbit coupling. Our own script unfolds their bands onto the host's. None of these functionals has the carriers' dynamical screening, which narrows a real doped crystal's gap, and only the hybrid has part of their exchange. The gap's narrowing by carriers missed our check: for Si in β-Ga₂O₃ and Zn in GaAs, HSE06 gave only about 12% of that inferred from measurements, and the meta-GGAs about 5%. For 11 isovalent dopants in tetrahedral hosts and In₂O₃, HSE06's change of gap, with the lattice free, always had the measured sign, and a median error of 0.02 eV, or 18% (15 to 34% in the meta-GGAs). It missed our check on the differences between one host's dopants. The array's shape matters. For 147 dopants in two shapes of cell, scaled to one concentration, r²SCAN's change of gap differed by a median of 0.012 eV (28% of it), and for one in ten by over 0.04 eV, or more than its own size. The edges are the host's own, at Γ and at 0.54 of the way from Γ to K, and each is the mean of any states that the dopant splits, at one k-point of the cell. Its own states, a split-off one or another valley may lie further into the gap."], "members": [{"member": "1% of the Se sites (3.2×10²⁰ cm⁻³)", "r²SCAN": -0.007, "TASK": -0.009, "LAK": -0.007}, {"member": "2.08% of the Se sites (6.7×10²⁰ cm⁻³)", "HSE06": -0.022, "r²SCAN": -0.018, "TASK": -0.02, "LAK": -0.017}, {"member": "6.25% of the Se sites (2.0×10²¹ cm⁻³)", "HSE06": -0.065, "r²SCAN": -0.051, "TASK": -0.06, "LAK": -0.048}], "agreement": {"margin": 0.01, "all methods": {"on_each_member's_sign": {"agree": 2, "disagree": 0, "too_close_to_tell": 1}, "on_each_pair's_order": {"agree": 2, "disagree": 0, "too_close_to_tell": 1}}, "TASK against r²SCAN": {"on_each_member's_sign": {"agree": 2, "disagree": 0, "too_close_to_tell": 1}, "on_each_pair's_order": {"agree": 3, "disagree": 0}, "mean_difference": -0.00433, "mean_absolute_difference_as_percent_of_the_mean_size": 17.1, "mean_absolute_difference_in_changes_between_members_as_percent_of_their_mean_size": 15.9}, "LAK against r²SCAN": {"on_each_member's_sign": {"agree": 2, "disagree": 0, "too_close_to_tell": 1}, "on_each_pair's_order": {"agree": 2, "disagree": 0, "too_close_to_tell": 1}, "mean_difference": 0.00133, "mean_absolute_difference_as_percent_of_the_mean_size": 5.3, "mean_absolute_difference_in_changes_between_members_as_percent_of_their_mean_size": 6.8}, "HSE06 against r²SCAN": {"on_each_member's_sign": {"agree": 2, "disagree": 0}, "on_each_pair's_order": {"agree": 1, "disagree": 0}, "mean_difference": -0.009, "mean_absolute_difference_as_percent_of_the_mean_size": 26.1, "mean_absolute_difference_in_changes_between_members_as_percent_of_their_mean_size": 30.3}}}, {"quantity": "the change in the gap once the lattice is free, in eV", "methods_and_checks": ["Plane-wave PAW calculations in VASP 6.6.1 (our patched build) of ordered supercells with the undoped lattice, on r²SCAN's structures (with rVV10 in a layered host), with no spin–orbit coupling. Our own script unfolds their bands onto the host's. None of these functionals has the carriers' dynamical screening, which narrows a real doped crystal's gap, and only the hybrid has part of their exchange. The gap's narrowing by carriers missed our check: for Si in β-Ga₂O₃ and Zn in GaAs, HSE06 gave only about 12% of that inferred from measurements, and the meta-GGAs about 5%. For 11 isovalent dopants in tetrahedral hosts and In₂O₃, HSE06's change of gap, with the lattice free, always had the measured sign, and a median error of 0.02 eV, or 18% (15 to 34% in the meta-GGAs). It missed our check on the differences between one host's dopants. The array's shape matters. For 147 dopants in two shapes of cell, scaled to one concentration, r²SCAN's change of gap differed by a median of 0.012 eV (28% of it), and for one in ten by over 0.04 eV, or more than its own size. The edges are the host's own, at Γ and at 0.54 of the way from Γ to K, and each is the mean of any states that the dopant splits, at one k-point of the cell. Its own states, a split-off one or another valley may lie further into the gap. To that is added the undoped host's change of gap, in r²SCAN+rVV10, under the strain that would free the doped cell."], "members": [{"member": "1% of the Se sites (3.2×10²⁰ cm⁻³)", "r²SCAN": 0.0, "TASK": -0.002, "LAK": 0.0}, {"member": "2.08% of the Se sites (6.7×10²⁰ cm⁻³)", "HSE06": -0.008, "r²SCAN": -0.003, "TASK": -0.005, "LAK": -0.002}, {"member": "6.25% of the Se sites (2.0×10²¹ cm⁻³)", "HSE06": -0.023, "r²SCAN": -0.009, "TASK": -0.019, "LAK": -0.006}], "agreement": {"margin": 0.01, "all methods": {"on_each_member's_sign": {"agree": 0, "disagree": 0, "too_close_to_tell": 3}, "on_each_pair's_order": {"agree": 0, "disagree": 0, "too_close_to_tell": 3}}, "TASK against r²SCAN": {"on_each_member's_sign": {"agree": 0, "disagree": 0, "too_close_to_tell": 3}, "on_each_pair's_order": {"agree": 0, "disagree": 0, "too_close_to_tell": 3}, "mean_difference": -0.00467, "mean_absolute_difference_as_percent_of_the_mean_size": null, "mean_absolute_difference_in_changes_between_members_as_percent_of_their_mean_size": null}, "LAK against r²SCAN": {"on_each_member's_sign": {"agree": 0, "disagree": 0, "too_close_to_tell": 3}, "on_each_pair's_order": {"agree": 0, "disagree": 0, "too_close_to_tell": 3}, "mean_difference": 0.00133, "mean_absolute_difference_as_percent_of_the_mean_size": null, "mean_absolute_difference_in_changes_between_members_as_percent_of_their_mean_size": null}, "HSE06 against r²SCAN": {"on_each_member's_sign": {"agree": 0, "disagree": 0, "too_close_to_tell": 2}, "on_each_pair's_order": {"agree": 0, "disagree": 0, "too_close_to_tell": 1}, "mean_difference": -0.0095, "mean_absolute_difference_as_percent_of_the_mean_size": null, "mean_absolute_difference_in_changes_between_members_as_percent_of_their_mean_size": null}}}, {"quantity": "the lattice's mean linear strain over the dopants' density, in Å³", "methods_and_checks": ["r²SCAN+rVV10 in VASP 6.6.1 (our patched build): the stress of an ordered supercell, relaxed at the undoped lattice, over the host's stiffness. Against measured lattices, for 17 dopants in Si, Ge, diamond, GaAs, GaSb and two oxides, the median error in the strain over the dopants' density was 0.25 Å³, or 9%, with every sign right, which passed our check. In those oxides, Nb's in SrTiO₃ was 1% too large, and Sn's in In₂O₃ 37% too small. It has no layered host."], "members": [{"member": "1% of the Se sites (3.2×10²⁰ cm⁻³)", "r²SCAN+rVV10": 3.0}, {"member": "2.08% of the Se sites (6.7×10²⁰ cm⁻³)", "r²SCAN+rVV10": 2.99}, {"member": "6.25% of the Se sites (2.0×10²¹ cm⁻³)", "r²SCAN+rVV10": 2.89}]}, {"quantity": "the strain across c over the dopants' density, in Å³", "methods_and_checks": ["r²SCAN+rVV10 in VASP 6.6.1 (our patched build): the stress of an ordered supercell, relaxed at the undoped lattice, over the host's stiffness. Against measured lattices, for 17 dopants in Si, Ge, diamond, GaAs, GaSb and two oxides, the median error in the strain over the dopants' density was 0.25 Å³, or 9%, with every sign right, which passed our check. In those oxides, Nb's in SrTiO₃ was 1% too large, and Sn's in In₂O₃ 37% too small. It has no layered host."], "members": [{"member": "1% of the Se sites (3.2×10²⁰ cm⁻³)", "r²SCAN+rVV10": 1.98}, {"member": "2.08% of the Se sites (6.7×10²⁰ cm⁻³)", "r²SCAN+rVV10": 1.97}, {"member": "6.25% of the Se sites (2.0×10²¹ cm⁻³)", "r²SCAN+rVV10": 1.94}]}, {"quantity": "the strain along c over the dopants' density, in Å³", "methods_and_checks": ["r²SCAN+rVV10 in VASP 6.6.1 (our patched build): the stress of an ordered supercell, relaxed at the undoped lattice, over the host's stiffness. Against measured lattices, for 17 dopants in Si, Ge, diamond, GaAs, GaSb and two oxides, the median error in the strain over the dopants' density was 0.25 Å³, or 9%, with every sign right, which passed our check. In those oxides, Nb's in SrTiO₃ was 1% too large, and Sn's in In₂O₃ 37% too small. It has no layered host."], "members": [{"member": "1% of the Se sites (3.2×10²⁰ cm⁻³)", "r²SCAN+rVV10": 5.04}, {"member": "2.08% of the Se sites (6.7×10²⁰ cm⁻³)", "r²SCAN+rVV10": 5.03}, {"member": "6.25% of the Se sites (2.0×10²¹ cm⁻³)", "r²SCAN+rVV10": 4.79}]}]}